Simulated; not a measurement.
{"formula": "In5Bi", "space_group": "Cmmm", "property": "orbital make-up of the electronic states", "method": {"name": "r²SCAN, with Löwdin's projections of the states", "program": "our DFT code", "known_error": "In our tests on 61 crystals, our DFT code and VASP agreed within 0.05 eV on a centre and 1 point on a share nine times in ten, but another choice of orbitals often changes a share by 10 to 60% of itself, and typically moves a centre by 0.1 eV, or by 0.3 for an early metal's d and 0.7 for a metal's p."}, "notes": ["Our DFT code projects the states on free atoms' orbitals, made orthogonal by Löwdin's method, and our own script averages over energy, so counts and shares are approximate.", "A shell's centre is the mean energy of the middle 80% of its filled states, over all its element's atoms, and its marks are the means around their 10% and 90% points. Its count includes its share of the bonds, so a formally empty shell has one too.", "Energies are from the Fermi level, and states are counted down to −17 eV. A shell may have gaps between its marks, so its centre is a mean and needn't be a level. Weight in a distant band can pull a mark far out, and the centre too.", "Densities of states are of both spins, and are converged to about 5%, except beside narrow peaks and in dips. Those at the Fermi level are averaged over about 0.1 eV, so beside a steep edge they take in its tail.", "The rest of the states lies in shells that aren't named, such as most elements' outer s, or in no orbital, as between the atoms.", "These states are calculated without spin–orbit coupling, which would split Bi 6p and In 5p."], "values": {"filled_shells": {"In 5s": {"electrons_per_atom": 1.4, "centre_eV": -4.41, "lower_mark_eV": -7.7, "upper_mark_eV": -1.0}, "In 5p": {"electrons_per_atom": 1.6, "centre_eV": -3.57, "lower_mark_eV": null, "upper_mark_eV": -0.6}, "Bi 6s": {"electrons_per_atom": 1.8, "centre_eV": -10.61, "lower_mark_eV": -11.7, "upper_mark_eV": -4.4}, "Bi 6p": {"electrons_per_atom": 3.0, "centre_eV": -2.77, "lower_mark_eV": -6.6, "upper_mark_eV": -0.6}}, "states_at_the_fermi_level_per_eV_per_atom": 0.43, "mean_states_per_eV_per_atom_in_ranges_from_the_fermi_level": {"−1.5 to 0 eV": 0.47, "−0.3 to 0 eV": 0.46, "0 to 0.3 eV": 0.44, "0 to 1.5 eV": 0.47}, "shares_at_the_fermi_level_percent": {"In 5p": 54, "In 5s": 22, "Bi 6p": 19, "Bi 6s": 2, "the rest": 3}, "states_at_the_fermi_level_per_eV_per_atom_of_its_element": {"In 5s": 0.11, "In 5p": 0.28, "Bi 6s": 0.044, "Bi 6p": 0.49}}, "structure": {"cell": {"a": 4.95, "b": 13.186, "c": 5.102}, "sites": [["In", "2a", 0, 0, 0], ["In", "4i", 0, 0.3311, 0], ["In", "4j", 0, 0.1676, 0.5], ["Bi", "2c", 0.5, 0, 0.5]], "relaxed_in": "r²SCAN", "starting_structure": "a calculated one from the Alexandria database"}, "ground_state": {"method": "r²SCAN", "program": "our DFT code", "energy_above_hull_meV_per_atom": 72, "magnetic_order": "none"}, "notes_on_the_results": {"notes": ["Part of In 5p lies far down, among the s bands, which pull its lower mark down to −8.8 eV, so that isn't given as a value.", "Within 1.5 eV of the Fermi level the density of states, per eV and atom and averaged over about 0.1 eV, is highest (0.56) at +1.20 eV. Within 1.5 eV of the Fermi level it is lowest (0.37) at +0.85 eV."]}, "run_times": {"this_property": ["Our DFT code, r²SCAN single point with density of states (6 atoms, 448 k-points, 2,548-point k-mesh for the density of states): 16 s on 16 vCPUs (AMD EPYC)."]}}